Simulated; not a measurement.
{"formula": "Y2Cu4GeSi3", "space_group": "P-4m2", "property": "band gap", "method": {"name": "HSE06, without phonons or spin–orbit coupling", "program": "dft", "known_error": "In our tests HSE06 closed several narrow gaps, of up to 0.3 eV, and an optical one of 0.75 eV. A zero can also be false where the real crystal has a lower symmetry."}, "values": {"band_gap_eV": 0.0}, "structure": {"cell": {"a": 4.013, "c": 9.89}, "sites": [["Y", "2g", 0, 0.5, 0.2435], ["Cu", "1a", 0, 0, 0], ["Cu", "1b", 0.5, 0.5, 0], ["Cu", "2g", 0, 0.5, 0.6367], ["Ge", "1c", 0.5, 0.5, 0.5], ["Si", "1d", 0, 0, 0.5], ["Si", "2g", 0, 0.5, 0.8704]], "relaxed_in": "r²SCAN", "starting_structure": "a calculated one from the Alexandria database"}, "ground_state": {"method": "r²SCAN", "program": "dft", "energy_above_hull_meV_per_atom": 73, "band_gap_eV": 0.0, "magnetic_order": "none"}, "run_times": {"this_property": ["HSE06 single point with band energies (10 atoms, 147 k-points, bands at 10 k-points): 39 s on 16 vCPUs (AMD EPYC)."]}}